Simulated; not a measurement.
{"formula": "Sr2LaAl2Sb4", "space_group": "C2/m", "property": "Bader charges", "method": {"name": "r²SCAN+rVV10, with Bader's analysis of the density", "program": "our DFT code", "known_error": "In our tests on over 100 crystals, our DFT code's and VASP's mean charges of an element differed by 0.01 e in the median, and by about 0.3 e at most, in perchlorates, where our DFT code's match a calculation with all the electrons."}, "notes": ["Sites are numbered by element in the order of the structure's list, and are given only where an element's atoms differ by 0.05 e or more.", "A Bader charge is not an oxidation state: in a salt it's usually smaller, and in an alloy it also counts how the atoms share the space.", "Our own script averages the atoms' charges, and gives any maximum of the density on a bond between two like atoms of a non-metal or metalloid to those atoms.", "Electrons between the atoms, as in an electride, count as an atom's unless the density has a maximum there.", "The values leave out spin–orbit coupling."], "structure": {"cell": {"a": 16.375, "b": 4.554, "c": 7.901, "beta": 108.96}, "sites": [["Sr", "4i", 0.1282, 0, 0.5572], ["La", "2a", 0, 0, 0], ["Al", "4i", 0.3252, 0, 0.0056], ["Sb", "4i", 0.2134, 0, 0.2048], ["Sb", "4i", 0.4779, 0, 0.2701]], "relaxed_in": "r²SCAN+rVV10", "starting_structure": "a calculated one from the Alexandria database"}, "values": {"mean_charges_e": {"Sr": 1.42, "La": 1.5, "Al": 1.39, "Sb": -1.78}, "charges_of_unlike_sites_e": {"Sb1": -1.85, "Sb2": -1.71}, "mean_basin_volumes_Å3": {"Sr": 21.9, "La": 23.9, "Al": 12.8, "Sb": 46.4}}, "ground_state": {"method": "r²SCAN+rVV10", "program": "our DFT code", "energy_above_hull_meV_per_atom": 99, "magnetic_order": "none"}, "run_times": {"this_property": ["Our DFT code, r²SCAN+rVV10 single point with Bader charges (9 atoms, 384 k-points): 23 s on 16 vCPUs (AMD EPYC)."]}}